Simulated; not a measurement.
{"formula": "LaYO3", "space_group": "Ibca", "property": "Seebeck coefficient against doping and temperature", "of": {"carriers": "electrons"}, "method": {"name": "Boltzmann equation at a constant relaxation time, on HSE06's bands with spin–orbit coupling, as our own script fitted them to its levels and r²SCAN's", "program": "The DFT code and BoltzTraP2 26.3.1"}, "notes": ["BoltzTraP2 interpolated the bands from 56 k-points that symmetry leaves distinct, and misses further points near the edges by about 2 meV.", "Each mass is that of one parabolic band with as many electrons and the same conductivity or Seebeck coefficient.", "The values without an axis are for grains of all orientations side by side.", "While one sign of carrier conducts, the coefficient depends on how the relaxation time changes with energy, and not on its length. The second set of values has scattering in proportion to the density of states, which in doped crystals missed measurements by more, nearly always falling short, and sometimes had the wrong sign.", "The highest power factor is sought among the dopings of 10¹⁷ to 10²¹ per cm³ that give the coefficient the carriers' own sign, and leave the Fermi level within 0.5 eV of the gap.", "Doping only moves the Fermi level in the static crystal's bands, which is crude at 10²¹ per cm³. Phonon drag and polarons are left out, and whether the crystal can be so doped or so heated isn't calculated.", "The remaining notes are on the crystal's structure and ground state.", "The gap in r²SCAN is typically 20 to 30% too narrow, by our tests."], "caution": "Some of these results are doubtful; see the notes after them.", "values": {"net_doping_per_cm3": [1e+18, 1e+19, 1e+20, 1e+21], "seebeck_coefficient_microvolt_per_K": {"300 K": [-416, -225, -79, -11], "600 K": [-512, -316, -139, -39], "900 K": [-577, -380, -196, -70]}, "seebeck_coefficient_with_scattering_by_density_of_states_microvolt_per_K": {"300 K": [-362, -176, -51, 68], "600 K": [-455, -261, -88, 67], "900 K": [-514, -317, -131, 32]}, "seebeck_coefficient_by_axis_microvolt_per_K": {"a": {"300 K": [-418, -228, -82, -4], "600 K": [-514, -318, -140, -32], "900 K": [-577, -380, -194, -64]}, "b": {"300 K": [-415, -224, -75, -10], "600 K": [-508, -312, -135, -40], "900 K": [-573, -376, -192, -71]}, "c": {"300 K": [-415, -224, -80, -18], "600 K": [-513, -317, -142, -45], "900 K": [-581, -384, -200, -75]}}, "conductivity_over_relaxation_time_1e18_per_ohm_m_s": {"300 K": [0.049, 0.48, 4.6, 20], "600 K": [0.045, 0.45, 4.1, 17], "900 K": [0.035, 0.34, 3.1, 14]}, "conductivity_over_relaxation_time_by_axis_1e18_per_ohm_m_s": {"a": {"300 K": [0.048, 0.48, 4.6, 19], "600 K": [0.045, 0.45, 4.2, 16], "900 K": [0.035, 0.35, 3.1, 14]}, "b": {"300 K": [0.049, 0.48, 4.4, 18], "600 K": [0.044, 0.44, 3.9, 15], "900 K": [0.033, 0.33, 2.9, 13]}, "c": {"300 K": [0.05, 0.49, 4.6, 22], "600 K": [0.046, 0.46, 4.2, 19], "900 K": [0.036, 0.35, 3.2, 15]}}, "fermi_level_above_the_conduction_band_bottom_eV": {"300 K": [-0.06, 0.01, 0.13, 0.39], "600 K": [-0.18, -0.06, 0.11, 0.35], "900 K": [-0.33, -0.15, 0.05, 0.3]}, "conductivity_mass_in_electron_masses": {"300 K": [0.57, 0.58, 0.62, 1.4], "600 K": [0.63, 0.63, 0.68, 1.7], "900 K": [0.81, 0.82, 0.92, 2.0]}, "seebeck_mass_in_electron_masses": {"300 K": [0.55, 0.55, 0.59, 0.37], "600 K": [0.58, 0.58, 0.59, 0.66], "900 K": [0.64, 0.64, 0.66, 0.8]}, "highest_power_factor_over_relaxation_time_1e10_W_per_m_K2_s": {"300 K": 3.1, "600 K": 8.0, "900 K": 12}, "doping_at_that_power_factor_per_cm3": {"300 K": 5e+19, "600 K": 9e+19, "900 K": 2e+20}, "seebeck_coefficient_at_that_power_factor_microvolt_per_K": {"300 K": -119, "600 K": -147, "900 K": -164}, "gap_of_these_bands_eV": 5.2}, "structure": {"cell": {"a": 10.971, "b": 10.992, "c": 11.023}, "sites": [["La", "8a", 0, 0, 0], ["La", "8d", 0.25, 0.2236, 0], ["Y", "8c", 0.2182, 0, 0.25], ["Y", "8e", 0, 0.25, 0.2779], ["O", "16f", 0.098, 0.142, 0.1342], ["O", "16f", 0.1308, 0.1037, 0.8497], ["O", "16f", 0.1404, 0.1262, 0.3907]], "relaxed_in": "r²SCAN", "starting_structure": "an ordered model of a disordered alloy, made by putting other elements into a structure from the Materials Project or the Crystallography Open Database and relaxing it with the learned potential PET-OMat"}, "ground_state": {"method": "r²SCAN", "program": "dft", "energy_above_hull_meV_per_atom": 32, "magnetic_order": "none"}, "notes_on_the_results": {"notes": ["The bands are r²SCAN's, corrected by a fit to HSE06's own levels at 35 k-points. Near the edges the fit misses a point that is left out of it by about 6 meV, on average.", "The bands have a gap of 5.20 eV, against a gap of 4.20 eV in r²SCAN with spin–orbit coupling. HSE06 places f bands only roughly, so these results would be unreliable if the narrow f bands of La lay near a band edge, which this calculation doesn't tell.", "Within 0.3 eV of their bottom, the conduction bands have minima at Γ (one valley) and at the zone-boundary point k = (0, 0, 1) (one valley, 0.30 eV higher). Here k is in the reciprocal axes of the conventional cell. Valleys with a barrier of under 15 meV between them count as one.", "The remaining notes are on the crystal's structure and ground state.", "Another structure of this formula, one from the Materials Project in space group Pnma, lies 16 meV per atom below the crystal."], "on_the_method": {"known_error": "In our only tests with gaps over 1 eV in r²SCAN, on three oxides and TiCoSb, whose gaps reach 2.2 eV, it fell short of all 14 measured coefficients, typically by a third."}}, "run_times": {"this_property": ["r²SCAN+SOC single point with band energies, 5 runs (40 atoms, 16 k-points): from 26 s (bands at 5 k-points) to 82 s (bands at 31 k-points) on 16 vCPUs (AMD EPYC), summing to 4.4 min.", "Gaussian-process model of a hybrid's correction to the bands, 3 runs: 2 s each on 4 vCPUs (AMD EPYC), summing to 6 s.", "HSE06+SOC single point with band energies, 5 runs (40 atoms, 2×2×2 k-mesh, bands at 6 k-points, light settings): 3.0 to 7.9 min each on 32 vCPUs, summing to 21 min.", "BoltzTraP2, band interpolation and Boltzmann transport (40 atoms, 40 bands, 56 irreducible k-points): 7 s on 4 vCPUs (AMD EPYC).", "BoltzTraP2, band interpolation and search for valleys (40 atoms, 40 bands, 56 irreducible k-points): 3 s on 4 vCPUs (AMD EPYC).", "Together these used 12 vCPU-hours."]}}